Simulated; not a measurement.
{"formula": "KSb", "space_group": "P2_1/c", "property": "the gap and the moments in a hybrid functional", "method": {"name": "a hybrid functional, starting from the crystal as relaxed in r²SCAN+rVV10", "program": "dft", "settings": {"hybrid": "B3LYP"}, "run_in": "B3LYP", "as_run": ["The DFT code calculated the crystal as relaxed in r²SCAN+rVV10, with no atom moved, in B3LYP, which has 20% exact exchange at every range, with parameters fitted to molecules."], "in_general": "Bands and any moments are made self-consistent in the hybrid from the ground state's magnetic order, with atoms held and without spin–orbit coupling. The less a crystal screens, the more exact exchange it needs. In our tests against 125 nonmagnetic solids' measured gaps, HSE06 was mostly nearer where PBE0 gave under 5 eV, which averaged 0.5 too wide. PBE0 was nearer above. Beyond 6.5 eV both fell short. The DFT code gives the levels and the moments, and our own scripts find the band edges among them."}, "notes": ["The DFT code calculated the crystal as relaxed in r²SCAN+rVV10, with no atom moved, in B3LYP, which has 20% exact exchange at every range, with parameters fitted to molecules."], "values": {"band_gap_by_B3LYP_in_eV": 1.66}, "structure": {"cell": {"a": 7.149, "b": 6.932, "c": 13.352, "beta": 115.02}, "sites": [["K", "4e", 0.2205, 0.0992, 0.3313], ["K", "4e", 0.2403, 0.6675, 0.5325], ["Sb", "4e", 0.3175, 0.1677, 0.6217], ["Sb", "4e", 0.3207, 0.5995, 0.2869]], "relaxed_in": "r²SCAN+rVV10", "starting_structure": "a measured one from the Crystallography Open Database"}, "notes_on_the_results": {"notes": ["Band gap (B3LYP): 1.66 eV, indirect, from a point near k = (0.12, 0, 0.25) to a point near k = (0.25, 0, −0.06). At their nearest, the two edges' k-points lie 0.15 Å⁻¹ apart. The least direct gap is 1.68 eV, at a point near k = (0.23, 0, −0.01). r²SCAN+rVV10's own gap is 0.94 eV, and its least direct gap is 0.96 eV. Here k is in the reciprocal axes of the conventional cell."]}, "run_times": {"this_calculation": ["B3LYP single point (16 atoms, 24 k-points): 18 s on 32 vCPUs (AMD EPYC).", "B3LYP single point with band energies (16 atoms, 24 k-points, bands at 6 k-points): 31 s on 32 vCPUs (AMD EPYC).", "Together these used 26 vCPU-minutes."]}}